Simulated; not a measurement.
{"formula": "C9H5N3", "space_group": "P2_1/c", "property": "point defect", "of": {"defect": "O on N's site", "site": ["N", "4e", 0.2703, 0.0805, 0.1102]}, "method": {"name": "r²SCAN+rVV10 supercell at one k-point, searched from several starting structures in PBEsol, corrected for its size, and set against HSE06's band edges", "program": "VASP 6.6.1, with our DFT code for the band edges and the permittivity, and pydefect 0.10.1 for the correction"}, "notes": ["The remaining notes are on the crystal's structure and ground state.", "In a crystal of molecules, the gap in r²SCAN+rVV10 was typically 35 to 45% narrower than by G₀W₀ in our tests."], "caution": "Some of these results are doubtful; see the notes after them.", "structure": {"cell": {"a": 3.74, "b": 18.731, "c": 10.029, "beta": 92.03}, "sites": [["C", "4e", 0.0531, 0.1709, 0.4206], ["C", "4e", 0.1231, 0.1057, 0.4776], ["C", "4e", 0.1654, 0.2346, 0.4849], ["C", "4e", 0.3147, 0.1023, 0.6015], ["C", "4e", 0.3136, 0.6026, 0.6631], ["C", "4e", 0.3532, 0.233, 0.6048], ["C", "4e", 0.3509, 0.028, 0.1642], ["C", "4e", 0.4341, 0.167, 0.6653], ["C", "4e", 0.4354, 0.5389, 0.7265], ["H", "4e", 0.0303, 0.0564, 0.4315], ["H", "4e", 0.0947, 0.6743, 0.1741], ["H", "4e", 0.0989, 0.215, 0.9379], ["H", "4e", 0.1634, 0.6002, 0.5685], ["H", "4e", 0.4412, 0.2183, 0.1543], ["N", "4e", 0.2703, 0.0805, 0.1102], ["N", "4e", 0.3769, 0.6653, 0.7168], ["N", "4e", 0.3819, 0.0381, 0.6582]], "relaxed_in": "r²SCAN+rVV10", "starting_structure": "a measured one from the Crystallography Open Database"}, "values": {"host_band_gap_eV": 3.13, "stable_charges": [1, 0], "further_charges_may_be_stable": true, "transition_levels": [{"charges": "+1/0", "above_valence_band_eV": 1.25, "below_conduction_band_eV": 1.88}], "formation_energy_with_fermi_level_at_valence_band_top_eV": {"+1": 0.42, "0": 1.66, "-1": 5.52}, "formation_energy_with_fermi_level_in_mid_gap_eV": 1.66, "growth_for_these_energies": {"chemical_potentials_from_elements_at_0_K_eV": {"O": -2.56, "N": -0.14}, "in_equilibrium_with": ["the phases into which the crystal would decompose, in its place", "elemental C", "solid NH₃ from the Materials Project", "solid C₃H₆N₆", "solid NH₄CH₂O₂N from the Materials Project"]}, "unpaired_electrons": {"+1": 0, "0": 1}, "capture_of_a_carrier": {"charge_before": 1, "captures": "electron", "zero_phonon_line_eV": 1.88, "relaxation_energy_eV": 0.25, "mean_phonon_energy_meV": 154, "huang_rhys_factor": null, "classical_barrier_to_nonradiative_capture_eV": 2.6, "emission_peak_if_radiative_eV": 1.63, "emission_width_at_300_K_eV": 0.47}}, "ground_state": {"method": "r²SCAN+rVV10", "program": "our DFT code", "energy_above_hull_meV_per_atom": 285, "magnetic_order": "none"}, "notes_on_the_results": {"notes": ["Charges from +1 to −1 were calculated, in a supercell of 204 atoms whose images lie 10.8 Å apart. There, at one mean-value k-point, away from Γ, VASP relaxed twelve defect structures with PBEsol, and then, with r²SCAN+rVV10, the best at each charge that the defect held. A relaxation stops, often at its first step in the second functional, once it is predicted to gain under 4 meV more in the first or 8 meV in the second, and that gain is counted. One that runs out of steps may have up to 50 meV left. The size correction (after Kumagai and Oba) uses a static permittivity of 2.7 to 4.3 by axis. Of three sites it is on the one that is lowest at a charge of +1, by 0.37 and 0.52 eV in PBEsol. Its other charges were started only there, and on another site its levels may differ.", "Aligned by the mean electrostatic potential, HSE06's valence-band top lies 0.29 eV below r²SCAN+rVV10's, and its conduction-band bottom 0.39 eV above r²SCAN+rVV10's, whose gap is 2.45 eV with the supercell's settings. Unless it is said below, a deep level stays put while those edges move, so its depth changes by that edge's shift.", "At a charge of +1, it has 1 C at 1.14 Å, where N had 1 C at 1.16 Å. At a charge of 0, with one unpaired electron and 37% of the atoms' spin on one N and one C, it has 1 C at 1.17 Å, where N had 1 C at 1.16 Å.", "By these energies the crystal can't form from H₂ and N₂ at 1000 K and 1 bar (−0.71 eV for H and −1.03 eV for N), so, of the growths that its competing phases allow, the one that needs the least of those gases is taken, whether or not it is the best. These energies put the crystal 285 meV per atom above its competing phases of other formulas, so it is taken as level with them, which narrows the chemical potentials' range or fixes them.", "At a charge of +1 the defect can capture an electron from the conduction-band bottom, which frees 1.88 eV. The atoms then move, by 2.2 amu^½ Å in mass-weighted distance, and give 0.25 eV to phonons, so the emission peaks at 1.63 eV. Of that relaxation, 0.06 eV is the correction for the cell's size, mostly for the ions' polarisation beyond it. The motion and its forces are only those within the cell. By the forces that set off that motion, the phonons' mean energy is 154 meV, and so the Huang–Rhys factor is 1.6. That makes the band 0.47 eV wide at half its height in the cold, and 0.47 eV at 300 K. The two states' parabolas cross 2.6 eV up, which is the classical barrier to capture without light. Any error in HSE06's gap passes into these energies. Stiff modes rule the phonons' mean energy, and far softer ones the atoms' motion, so that Huang–Rhys factor can't be trusted. In our tests in GaN, this method's emission peaks were 0.15 to 0.9 eV too low.", "At a charge of −1 the extra electrons spread widely from each of the search's usual starting structures that settled in PBEsol, whose conduction band lies too low. A DX centre isn't ruled out.", "No growth is in equilibrium with so unstable a crystal. Its own atoms' chemical potentials are on average 0.28 eV higher than those that are used, and one element's may be many times that, which would shift the formation energies, but not the levels.", "At a charge of −1, where it isn't stable, the last carriers may be the band's own, which only so small a cell holds near the defect. Only the nearest neighbours are listed, so longer bonds may be left out. HSE06 often makes so wide a gap too narrow, by a few tenths of an eV or, in the widest, by over 2 eV, so levels may lie further from one edge or both than is given, and one just inside the true gap may be missed. The edges' error also passes into the formation energies of charged states, and of those with a shallow or localised carrier."], "on_the_method": {"known_error": "Twenty donors' levels were 0.15 eV from measured ones on average, but the seven deeper than 0.1 eV were 0.4 off and the worst 1.4; formation energies were 0.5 eV off for Schottky and Frenkel pairs, nearly all in halides, and a like calculation of neutral oxygen vacancies was 0.8 eV off."}}, "run_times": {"this_property": ["Our DFT code, r²SCAN single point, 2 runs (68 atoms): 14 s (16 k-points) and 38 s (54 k-points) on 16 vCPUs (Intel Xeon).", "Our DFT code, r²SCAN single point with band energies, 3 runs (68 atoms): from 13 s (28 k-points, bands at 4 k-points) to 19 s (16 k-points, bands at 12 k-points) on 16 vCPUs, summing to 49 s.", "Our DFT code, HSE06 single point with band energies (68 atoms, 12 k-points, bands at 2 k-points): 5.1 min on 32 vCPUs (Intel Xeon).", "Our DFT code, r²SCAN DFPT Γ-point phonons, permittivity and Born charges with their ground state (68 atoms, 20 k-points, further k-points of its own for the field's response): 2.5 min on 16 vCPUs (AMD EPYC).", "pydefect, finite-size charge corrections, 13 runs: 2 to 5 s each on 4 vCPUs, summing to 45 s.", "Its runs, timed or not, include those on the perfect crystal, and any on an element, but not those behind its hull of competing phases."]}}